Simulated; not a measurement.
{"material": "amorphous Zr₀.₈Si₀.₂O₂ on GaN", "family": "amorphous insulators on GaN and silicon carbide", "design": {"channel": "GaN", "host": "Zr", "guest": "Si", "share": 0.2, "nitrogen": 0}, "what": "one cell of amorphous Zr₀.₈Si₀.₂O₂", "formula": "Zr28O70Si7", "method": "Quenched from the melt with the learned potential PET-MAD, which also gave the vibrations, and relaxed with its cell in r²SCAN (our DFT code). The gap with vibrations is from one snapshot, so its difference from the gap at rest is noisy. A gap is at Γ. It passes over one filled level for every 20 anions, and up to as many empty ones that are spread over fewer than ten atoms. The optical permittivity is from r²SCAN in VASP.", "check_against_measurements": {"summary": "Barriers for holes were compared with 18 photoemission values from three groups, mostly of simple oxides on GaN. A change of insulator within one group's values was 0.63 eV off, against 1.03 eV for predicting no change, but among the metal oxides alone it was hardly better than predicting no change. Barriers for electrons failed the same check (1.6 eV off, no better than no change), and oxynitrides, the interface's own dipole and the other properties are unchecked.", "properties": {"barrier for holes": {"bar": "missed, with an error in a change of 0.63 eV, where 0.5 was allowed and predicting no change gives 1.03", "least_change_taken_as_resolved": "0.65 eV"}}, "failed": {"barrier for electrons": "an error in a change of 1.63 eV, against a bar of 0.50 and 1.60 for predicting no change"}}, "known_limit": "Against 12 measured cases on GaN and SiC, ten of this method's conduction edges were within about 0.8 eV, as often high as low. MgO's was about 3 eV too low, and that of an oxide of Al and Ti 1.5 eV too high. So a change in the barrier for electrons between insulators was no better than predicting none.", "caveats": ["By our own rule, a cell is partly crystallised if its cations' strongest Bragg peak is over half a perfect crystal's. Glassy ones have 0.15 to 0.4 of it, and some lie between.", "The hybrid's gaps of these glasses can miss those of real films by about 2 eV either way. Silica's is 9.9 eV against a measured 8.9 (Afanas'ev and Stesmans, 2000), and MgO's barriers on GaN are 2.3 eV for holes and 0.1 for electrons, against a measured 1.2 and 2.8 (Supardan and colleagues, 2019)."], "quench_ps": 14.1, "partly_crystallised": false, "density_g_cm3": 4.411, "optical_permittivity_zz": 3.777, "gap_ev": {"r2scan": 4.127, "hse06": 5.203, "dielectric_dependent_pbe0": 6.111, "dielectric_dependent_pbe0_with_vibrations": 5.947}, "cations": {"Si": {"anions_around": 4.143, "median_bond_angstrom": 1.631}, "Zr": {"anions_around": 6.429, "median_bond_angstrom": 2.137}}, "largest_force_left_ev_angstrom": 0.033, "structure_from_learned_potential": {"lattice_angstrom": [[11.308, 0.0, 0.0], [0.0, 11.308, 0.0], [0.0, 0.0, 11.308]], "sites_fractional": [["Zr", 0.4344, 0.397, 0.5591], ["O", 0.9425, 0.9252, 0.7843], ["Zr", 0.5309, 0.5861, 0.084], ["Zr", 0.5542, 0.8011, 0.8965], ["Si", 0.0833, 0.9576, 0.7751], ["O", 0.4994, 0.7682, 0.0676], ["O", 0.6117, 0.0084, 0.3119], ["Zr", 0.3556, 0.8939, 0.6548], ["Zr", 0.3953, 0.6017, 0.7553], ["O", 0.3772, 0.4719, 0.0689], ["Zr", 0.6371, 0.6426, 0.6024], ["O", 0.7278, 0.0229, 0.6773], ["O", 0.4384, 0.5959, 0.2548], ["O", 0.8903, 0.2069, 0.8189], ["O", 0.7631, 0.525, 0.5061], ["O", 0.021, 0.335, 0.3487], ["O", 0.5376, 0.4104, 0.4062], ["Zr", 0.2461, 0.1491, 0.8871], ["O", 0.2218, 0.3949, 0.2663], ["O", 0.3154, 0.0202, 0.5225], ["O", 0.5107, 0.6121, 0.8943], ["Zr", 0.0416, 0.739, 0.2803], ["O", 0.4183, 0.2319, 0.2683], ["Si", 0.2632, 0.5452, 0.0162], ["Si", 0.4733, 0.0536, 0.9948], ["O", 0.9983, 0.5112, 0.5915], ["Zr", 0.6675, 0.5143, 0.3383], ["O", 0.561, 0.0843, 0.1045], ["O", 0.3296, 0.4971, 0.4373], ["O", 0.0558, 0.1373, 0.2303], ["O", 0.9478, 0.6457, 0.1606], ["O", 0.2693, 0.6805, 0.0632], ["O", 0.5511, 0.504, 0.6614], ["O", 0.0244, 0.683, 0.7563], ["Si", 0.8895, 0.8636, 0.4747], ["O", 0.7214, 0.8657, 0.498], ["O", 0.5801, 0.4297, 0.1779], ["Zr", 0.2326, 0.1635, 0.6037], ["Si", 0.6557, 0.917, 0.6208], ["O", 0.4628, 0.8238, 0.3047], ["O", 0.9039, 0.0042, 0.5018], ["O", 0.5185, 0.9356, 0.5973], ["Zr", 0.0932, 0.3058, 0.1736], ["Zr", 0.9792, 0.515, 0.9925], ["O", 0.7316, 0.7886, 0.9269], ["Zr", 0.8672, 0.7546, 0.788], ["O", 0.9078, 0.7771, 0.5895], ["O", 0.3024, 0.0497, 0.7437], ["Zr", 0.7535, 0.3806, 0.1047], ["O", 0.1323, 0.9922, 0.9084], ["O", 0.2415, 0.7471, 0.3026], ["O", 0.9468, 0.3833, 0.1118], ["O", 0.5911, 0.672, 0.4315], ["Zr", 0.2029, 0.9468, 0.4123], ["Zr", 0.7903, 0.7175, 0.0856], ["O", 0.0749, 0.0789, 0.6962], ["O", 0.7927, 0.4238, 0.2717], ["O", 0.1078, 0.8731, 0.1714], ["O", 0.7403, 0.2168, 0.0753], ["O", 0.9098, 0.2245, 0.557], ["Zr", 0.746, 0.0616, 0.1608], ["O", 0.1258, 0.1068, 0.4578], ["O", 0.7269, 0.8724, 0.1628], ["O", 0.4089, 0.1704, 0.9454], ["Zr", 0.4063, 0.411, 0.2651], ["Zr", 0.1616, 0.4448, 0.7203], ["O", 0.1591, 0.8634, 0.6971], ["O", 0.6617, 0.7971, 0.7102], ["O", 0.297, 0.9837, 0.2716], ["O", 0.6713, 0.6644, 0.2257], ["O", 0.9125, 0.6707, 0.9468], ["Zr", 0.0623, 0.0254, 0.0882], ["O", 0.3927, 0.2348, 0.5654], ["Zr", 0.0898, 0.7139, 0.596], ["Si", 0.8564, 0.504, 0.6174], ["O", 0.2052, 0.2681, 0.7714], ["Zr", 0.3896, 0.6867, 0.4138], ["O", 0.7054, 0.5631, 0.039], ["Zr", 0.9577, 0.1644, 0.4005], ["O", 0.2508, 0.5481, 0.8725], ["O", 0.2185, 0.5985, 0.6424], ["O", 0.8265, 0.3883, 0.6951], ["Zr", 0.8881, 0.1, 0.6736], ["O", 0.5391, 0.976, 0.8975], ["O", 0.2716, 0.8007, 0.5141], ["Zr", 0.3326, 0.8165, 0.1613], ["O", 0.3975, 0.79, 0.7986], ["O", 0.8222, 0.1267, 0.2986], ["O", 0.347, 0.4341, 0.7096], ["O", 0.3718, 0.9792, 0.0706], ["O", 0.0487, 0.8472, 0.4395], ["O", 0.1478, 0.1939, 0.0349], ["O", 0.1723, 0.3461, 0.5639], ["Si", 0.8853, 0.347, 0.8183], ["O", 0.017, 0.4171, 0.8354], ["O", 0.4468, 0.6906, 0.5984], ["Zr", 0.6495, 0.8282, 0.3219], ["O", 0.1436, 0.4753, 0.0574], ["O", 0.7958, 0.6077, 0.7026], ["O", 0.8636, 0.8012, 0.3443], ["Zr", 0.1337, 0.4485, 0.4241], ["O", 0.8974, 0.0114, 0.0714], ["O", 0.8261, 0.4139, 0.9305], ["Zr", 0.4555, 0.0662, 0.2521], ["O", 0.0807, 0.617, 0.4084]]}, "structure_after_r2scan": {"lattice_angstrom": [[11.201, -0.017, -0.056], [-0.017, 11.401, -0.075], [-0.056, -0.075, 11.412]], "sites_fractional": [["Zr", 0.4428, 0.4092, 0.5585], ["O", 0.9414, 0.9263, 0.7831], ["Zr", 0.5274, 0.5907, 0.0893], ["Zr", 0.5487, 0.7933, 0.8971], ["Si", 0.0819, 0.9626, 0.777], ["O", 0.4961, 0.7739, 0.0667], ["O", 0.6098, 0.0111, 0.3024], ["Zr", 0.3604, 0.9136, 0.6697], ["Zr", 0.3936, 0.5895, 0.7593], ["O", 0.3742, 0.4733, 0.0735], ["Zr", 0.6377, 0.6305, 0.6054], ["O", 0.726, 0.0195, 0.6773], ["O", 0.439, 0.5961, 0.2587], ["O", 0.8872, 0.2094, 0.8165], ["O", 0.7625, 0.5221, 0.5089], ["O", 0.0182, 0.3301, 0.3462], ["O", 0.5392, 0.42, 0.405], ["Zr", 0.2352, 0.1602, 0.8862], ["O", 0.2182, 0.3912, 0.2617], ["O", 0.3217, 0.0248, 0.5333], ["O", 0.5048, 0.6126, 0.9036], ["Zr", 0.0435, 0.7388, 0.2835], ["O", 0.4273, 0.2374, 0.2549], ["Si", 0.2604, 0.5453, 0.0185], ["Si", 0.4594, 0.0448, 0.9875], ["O", 0.9993, 0.511, 0.5941], ["Zr", 0.6682, 0.5227, 0.3369], ["O", 0.5634, 0.0641, 0.0859], ["O", 0.3233, 0.4916, 0.4312], ["O", 0.061, 0.1356, 0.2302], ["O", 0.9474, 0.652, 0.1577], ["O", 0.2683, 0.6791, 0.069], ["O", 0.5643, 0.4908, 0.6804], ["O", 0.0286, 0.6927, 0.7591], ["Si", 0.8956, 0.8639, 0.4768], ["O", 0.7296, 0.8744, 0.492], ["O", 0.5793, 0.4369, 0.1791], ["Zr", 0.235, 0.1728, 0.6017], ["Si", 0.661, 0.9105, 0.6162], ["O", 0.4654, 0.819, 0.3058], ["O", 0.914, 0.0027, 0.507], ["O", 0.5213, 0.9203, 0.5922], ["Zr", 0.0858, 0.3051, 0.173], ["Zr", 0.9727, 0.5171, 0.9933], ["O", 0.7259, 0.7933, 0.9257], ["Zr", 0.8672, 0.7562, 0.7869], ["O", 0.9111, 0.7757, 0.5883], ["O", 0.3046, 0.0665, 0.7464], ["Zr", 0.7482, 0.3841, 0.1055], ["O", 0.1337, 0.9971, 0.9087], ["O", 0.2431, 0.754, 0.3129], ["O", 0.9413, 0.3863, 0.11], ["O", 0.6002, 0.6806, 0.4364], ["Zr", 0.2161, 0.9421, 0.4211], ["Zr", 0.7895, 0.7206, 0.0838], ["O", 0.0745, 0.0836, 0.7019], ["O", 0.7939, 0.4352, 0.2693], ["O", 0.1175, 0.8709, 0.1715], ["O", 0.7335, 0.2194, 0.0922], ["O", 0.9058, 0.2218, 0.5547], ["Zr", 0.7505, 0.0584, 0.1588], ["O", 0.1323, 0.1033, 0.4593], ["O", 0.7325, 0.8721, 0.1656], ["O", 0.3998, 0.1675, 0.9506], ["Zr", 0.403, 0.4125, 0.2648], ["Zr", 0.1526, 0.4457, 0.7152], ["O", 0.1646, 0.8717, 0.702], ["O", 0.6714, 0.7907, 0.7007], ["O", 0.3066, 0.9859, 0.2812], ["O", 0.6687, 0.6698, 0.225], ["O", 0.9081, 0.6717, 0.9439], ["Zr", 0.0697, 0.0238, 0.0914], ["O", 0.3867, 0.2489, 0.5511], ["Zr", 0.0969, 0.7208, 0.6025], ["Si", 0.8573, 0.5016, 0.6192], ["O", 0.1989, 0.2771, 0.7702], ["Zr", 0.394, 0.6843, 0.4156], ["O", 0.7033, 0.5675, 0.0401], ["Zr", 0.9636, 0.1598, 0.403], ["O", 0.253, 0.5432, 0.8757], ["O", 0.2167, 0.6006, 0.6501], ["O", 0.8242, 0.3866, 0.693], ["Zr", 0.8866, 0.1013, 0.6718], ["O", 0.4983, 0.9628, 0.8793], ["O", 0.2887, 0.8031, 0.5271], ["Zr", 0.3274, 0.8189, 0.1675], ["O", 0.4109, 0.7716, 0.771], ["O", 0.8306, 0.1109, 0.3004], ["O", 0.3403, 0.431, 0.7006], ["O", 0.3602, 0.98, 0.074], ["O", 0.0582, 0.8461, 0.4456], ["O", 0.1407, 0.1965, 0.0349], ["O", 0.1591, 0.3452, 0.5614], ["Si", 0.8797, 0.3484, 0.8181], ["O", 0.0102, 0.4228, 0.8351], ["O", 0.4463, 0.6308, 0.5813], ["Zr", 0.65, 0.832, 0.3218], ["O", 0.138, 0.4787, 0.0565], ["O", 0.8011, 0.6047, 0.7052], ["O", 0.8724, 0.802, 0.3459], ["Zr", 0.1328, 0.4465, 0.4208], ["O", 0.9027, 0.0112, 0.0699], ["O", 0.8175, 0.4108, 0.93], ["Zr", 0.4575, 0.0717, 0.2381], ["O", 0.0802, 0.6133, 0.4034]]}, "run_times": ["r²SCAN and HSE06 on the channel's crystal in our DFT code (4 atoms): 11 s on 16 vCPUs (Intel Xeon).", "melt, quench and vibrations of the glass with PET-MAD, 6 runs (105 atoms): 1,976 to 2,163 s each on 4 vCPUs (AMD EPYC).", "r²SCAN relaxation of the glass in our DFT code, 6 runs (105 atoms): 172 to 545 s each on 16 vCPUs (AMD EPYC, Intel Xeon).", "levels of the glass in our DFT code, once with HSE06 and twice with dielectric-dependent PBE0, 6 runs (105 atoms): 219 to 463 s each on 16 vCPUs (AMD EPYC, Intel Xeon).", "melt and quench of the insulator on the channel with PET-MAD, 10 runs (282 atoms): 1,074 to 4,193 s each on 16 vCPUs (AMD EPYC, Intel Xeon).", "r²SCAN relaxation of the stack in our DFT code, 10 runs (372 atoms): 355 to 721 s each on 16 vCPUs (AMD EPYC, Intel Xeon)."]}